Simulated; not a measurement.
{"formula": "BaZnGeSe4", "space_group": "Ama2", "property": "dielectric response", "method": {"name": "r²SCAN perturbation theory for the field, and r²SCAN+rVV10 finite displacements for the vibrations, at 0 K", "program": "dft", "known_error": "In our tests against measurements, in r²SCAN, electronic permittivities of main-group and closed-shell compounds were typically 4% too high (65 crystals), and static ones under 20 were 4% off (85, mostly measured at room temperature)."}, "notes": ["The indices and the reflectance, at normal incidence, hold well below the gap and above the vibrations, and the polarisability is by Clausius and Mossotti's relation. A single permittivity is a mean over directions, and the single index and the reflectance follow from the mean electronic permittivity. The principal indices are listed lowest first, and the birefringence is their spread.", "Tensors have x along a and y in the plane of a and b, and a Born tensor is that of the atom at its site's listed position, with a row for each direction of the field. An element's sites are numbered in the structure's order.", "The listed frequencies are harmonic, at Γ and transverse, with each degenerate set given once. Stability away from Γ wasn't calculated.", "The static permittivity is for a cell that keeps its shape, so it leaves out any part from a piezoelectric strain.", "The remaining notes are on the crystal's structure and ground state.", "The gap in r²SCAN+rVV10 is typically 20 to 30% too narrow, by our tests."], "structure": {"cell": {"a": 11.321, "b": 11.262, "c": 6.266}, "sites": [["Ba", "4a", 0, 0, 0], ["Zn", "4b", 0.25, 0.2455, 0.4927], ["Ge", "4b", 0.25, 0.2602, 0.9944], ["Se", "4b", 0.25, 0.0908, 0.7664], ["Se", "4b", 0.25, 0.4178, 0.7475], ["Se", "8c", 0.0867, 0.2548, 0.2306]], "relaxed_in": "r²SCAN+rVV10", "starting_structure": "a calculated one from the Open Quantum Materials Database"}, "values": {"static_permittivity": 9.14, "electronic_permittivity": 5.66, "ionic_permittivity": 3.49, "refractive_index": 2.38, "principal_refractive_indices": [2.29, 2.291, 2.545], "birefringence": 0.255, "reflectance_below_the_gap": 0.166, "electronic_polarisability_Å3_per_formula_unit": 29.0, "static_permittivity_tensor": [[8.2, 0, 0], [0, 8.53, 0], [0, 0, 10.7]], "electronic_permittivity_tensor": [[5.24, 0, 0], [0, 5.25, 0], [0, 0, 6.48]], "born_charges_e": [{"site": "Ba", "mean": 2.68, "tensor": [[3.06, 0.04, 0], [-0.04, 3.02, 0], [0, 0, 1.97]]}, {"site": "Zn", "mean": 2.01, "tensor": [[1.47, 0, 0], [0, 1.5, -0.02], [0, -0.18, 3.06]]}, {"site": "Ge", "mean": 2.59, "tensor": [[2.14, 0, 0], [0, 2.16, -0.01], [0, -0.38, 3.48]]}, {"site": "Se1", "mean": -1.83, "tensor": [[-1.49, 0, 0], [0, -1.94, 0.42], [0, 0.25, -2.07]]}, {"site": "Se2", "mean": -1.81, "tensor": [[-1.42, 0, 0], [0, -1.83, 0.08], [0, 0.31, -2.17]]}, {"site": "Se3", "mean": -1.82, "tensor": [[-1.88, -0.01, -0.16], [-0.01, -1.45, -0.33], [0.05, -0.35, -2.14]]}], "infrared_active_frequencies_cm-1": [44, 46, 54, 60, 71, 73, 85, 90, 91, 100, 107, 131, 131, 131, 139, 146, 147, 159, 161, 172, 173, 175, 207, 207, 209, 209, 271, 271, 273, 295, 298], "permittivity_that_each_adds": [0.05, 0.0, 0.0, 0.32, 0.07, 0.1, 0.06, 0.3, 0.21, 0.04, 0.03, 0.02, 0.25, 0.13, 0.23, 0.01, 0.01, 0.04, 0.01, 0.1, 0.14, 0.17, 0.0, 0.51, 0.27, 0.0, 0.0, 0.16, 0.16, 0.09, 0.01], "other_optical_frequencies_cm-1": [31, 59, 72, 109, 120, 126, 177, 286], "highest_polar_longitudinal_frequency_cm-1": 305}, "ground_state": {"method": "r²SCAN+rVV10", "program": "dft", "energy_above_hull_meV_per_atom": 0, "magnetic_order": "none"}, "notes_on_the_results": {"notes": ["Of the 3.49 that the ions add to the mean permittivity, 0.51 comes from the vibration at 207 cm⁻¹ (kinetic energy 58% Se and 34% Zn), 0.32 from that at 60 cm⁻¹ (57% Ba, 27% Se and 13% Zn) and 0.30 from that at 90 cm⁻¹ (45% Ba, 32% Se and 21% Ge). The polar vibrations' mean frequency, weighted by what each adds and taken over inverse squares, is 112 cm⁻¹. That leaves out those under 60 cm⁻¹, which together add only 0.05.", "The lowest optical vibration's kinetic energy is 69% Ba and 31% Se, and the highest one's 59% Ge and 33% Se."]}, "run_times": {"this_property": ["r²SCAN+rVV10 finite-difference Γ-point phonons with their ground state (14 atoms, 48 k-points): 2.4 min on 16 vCPUs (AMD EPYC).", "r²SCAN DFPT permittivity and Born charges with their ground state (14 atoms, 48 k-points, further k-points of its own for the field's response): 41 s on 16 vCPUs (AMD EPYC).", "Together these used 49 vCPU-minutes."]}}